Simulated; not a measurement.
{"formula": "CeYAc2O6", "space_group": "P2_1/c", "property": "magnetic ground state among collinear orders", "method": {"name": "r²SCAN+U (U = 1 eV on Ce)", "program": "dft", "known_error": "On oxides and halides of Ce and uranium we have tested it on only two measured magnets, which are too few to give its error."}, "notes": ["The moments are spins alone, and a site's is that within a sphere whose radius is about 0.4 of its atom's shortest bond.", "The values with spin–orbit coupling rest on a further run, with no atom moved and the spins started along c. All the others leave it out. A small change in Ce's spin doesn't show that the coupling matters little.", "The electrons with a U may settle in several states, and this is the lowest that a search found in this cell. The moment on Ce is the spin alone, without the orbital moment, which opposes the spin and is usually larger.", "In our tests on UO₂, CeO₂ and CeF₃, the gap in r²SCAN+U was about 1 to 3 eV too narrow (against the measured gaps in Chen and Kaltsoyannis, J. Phys. Chem. C 126, 11426, 2022; Lukens et al., Chemical Science, 2023; and Itoh et al., Journal of Luminescence, 2009)."], "caution": "Some of these results are doubtful; see the notes after them.", "values": {"magnetic_order": "ferromagnetic", "kind_of_order_is_decided_in_this_method": false, "net_moment_μB_per_formula_unit": 1.0, "magnetisation_T": 0.069, "site_moments_μB": {"Ce": 0.93}, "with_spin_orbit": {"sizes_of_spin_moments_μB": {"Ce": 0.92}, "net_spin_moment_μB_per_formula_unit": 0.99}, "without_it_on_the_same_k_points": {"sizes_of_spin_moments_μB": {"Ce": 0.93}, "net_spin_moment_μB_per_formula_unit": 1.0}, "list_of_orders": [{"order": "spins opposed in all of the Ce–Ce pairs at 6.09 Å, half at 6.21 Å and none at 6.29 Å", "energy_meV_per_magnetic_atom": -0.2}, {"order": "spins opposed in none of the Ce–Ce pairs at 6.09 Å, half at 6.21 Å and all at 6.29 Å", "energy_meV_per_magnetic_atom": -0.2}, {"order": "spins opposed in all of the Ce–Ce pairs at 6.09 Å, half at 6.21 Å and all at 6.29 Å", "energy_meV_per_magnetic_atom": -0.2}, {"order": "spins opposed in none of the Ce–Ce pairs at 6.09 Å, half at 6.21 Å and none at 6.29 Å", "energy_meV_per_magnetic_atom": -0.2}, {"order": "parallel spins", "energy_meV_per_magnetic_atom": 0}]}, "structure": {"cell": {"a": 6.086, "b": 6.287, "c": 10.686, "beta": 124.54}, "sites": [["Ce", "2a", 0, 0, 0], ["Y", "2d", 0.5, 0, 0.5], ["Ac", "4e", 0.2645, 0.0493, 0.7486], ["O", "4e", 0.1313, 0.0589, 0.2575], ["O", "4e", 0.267, 0.691, 0.0657], ["O", "4e", 0.3813, 0.203, 0.0709]], "relaxed_in": "r²SCAN+U (U = 1 eV on Ce)", "starting_structure": "a calculated one from the Alexandria database"}, "ground_state": {"method": "r²SCAN+U", "program": "dft", "energy_above_hull_meV_per_atom": 25}, "notes_on_the_results": {"notes": ["By their coarse meshes of k-points, the list's energies can be several meV off.", "The lowest orders that were compared lie within 1 meV per magnetic atom of each other, so in this method the crystal would order only below about 10 K, if at all, unless other pairs of spins couple more strongly.", "The magnetic order is undecided, since the lowest states are too close to rank with confidence. One of them has opposed spins and no net moment, and the values are for another.", "This is the lowest state found from nine collinear starts. The list's distances and energies, per Ce, are from rougher runs with fewer k-points, on the structure relaxed from parallel spins. With the full k-points, and relaxed only where that promised a gain, the best other state lies within 0.1 meV per Ce of it. The list leaves out further states, from 0.0 up."]}}